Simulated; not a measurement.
{"formula": "PtCuZn", "space_group": "P3m1", "property": "relaxed structure and formation energy", "method": {"name": "r²SCAN", "program": "our DFT code", "known_error": "On alloys and other crystals with few anions or none in our tests, it missed measured formation enthalpies by 0.05 eV per atom and volumes by 1.5% on average. Its competing phases and elements may have used any of our builds. Put on one zero, their energies agreed within 0.13 meV per atom in nine of ten, but about one magnetic run in fifty ended in another state."}, "notes": ["A learned potential took the relaxation's first steps, and DFT finished it. No distortion of lower symmetry was looked for, except any that an order of spins or orbitals brings, so the crystal may be unstable against one.", "The values with spin–orbit coupling rest on a further run, with no atom moved. All the others leave it out. In our tests on six compounds, our DFT code and VASP differed by 0.01 eV per atom on average in the coupling's effect on the formation energy.", "The hull is built from a list of measured and predicted phases of these elements, in the same method. Most of those were relaxed by a learned potential and then loosely by DFT, which in a few left the potential's cell as it was.", "In our tests the cohesive energies of 22 transition metals missed by 0.4 eV per atom on average, and a compound carries its elements' errors in proportion.", "The states at the Fermi level are averaged over about 0.1 eV.", "The formation energy is relative to fcc Pt, fcc Cu and hcp Zn.", "Our list of phases has no other structure of this formula, so none was compared."], "values": {"formation_energy_eV_per_atom": -0.347, "energy_above_hull_meV_per_atom": 86, "cohesive_energy_eV_per_atom": 4.03, "band_gap_eV": 0.0, "states_at_fermi_level_per_eV_per_atom": 0.24, "unenhanced_sommerfeld_coefficient_mJ_per_K2_per_mol_of_atoms": 0.57, "density_g_per_cm3": 13.38, "volume_Å3_per_atom": 13.4, "magnetic_order": "none", "formation_energy_with_spin_orbit_eV_per_atom": -0.329, "band_gap_with_spin_orbit_eV": 0.0, "states_at_fermi_level_with_spin_orbit_per_eV_per_atom": 0.25, "dimensions_of_bonding": 3, "is_polar": true, "nearest_neighbours_Å": {"Cu–Zn": 2.39, "Pt–Zn": 2.69}, "neighbours": {"Pt": "6 Zn (3 at 2.69 and 3 at 2.80 Å), 6 Cu (3 at 2.70 and 3 at 2.79 Å) and 2 Pt at 2.74 Å", "Cu": "3 Zn at 2.39 Å, 6 Pt (3 at 2.70 and 3 at 2.79 Å) and 2 Cu at 2.74 Å", "Zn": "3 Cu at 2.39 Å, 6 Pt (3 at 2.69 and 3 at 2.80 Å) and 2 Zn at 2.74 Å"}, "lowest_mixture_of_other_formulas": [{"formula": "PtCu2Zn", "space_group": "P4/mmm", "share_of_atoms": 0.667, "formation_energy_eV_per_atom": -0.333, "structure_is_by_analogy": true}, {"formula": "PtZn", "space_group": "P4/mmm", "share_of_atoms": 0.333, "formation_energy_eV_per_atom": -0.632, "structure_is_from": "the Materials Project"}], "energy_above_that_mixture_meV_per_atom": 86}, "structure": {"cell": {"a": 4.115, "c": 2.741}, "sites": [["Pt", "1a", 0, 0, 0], ["Cu", "1b", "1/3", "2/3", 0.4645], ["Zn", "1c", "2/3", "1/3", 0.5426]], "relaxed_in": "r²SCAN", "before_relaxation": {"source": "a calculated one from the Alexandria database", "space_group": "P3m1", "cell": {"a": 4.177, "c": 2.762}, "sites": [["Pt", "1a", 0, 0, 0], ["Cu", "1b", "1/3", "2/3", 0.4623], ["Zn", "1c", "2/3", "1/3", 0.5474]]}}, "notes_on_the_results": {"notes": ["No lower state came from starting with parallel spins."]}, "run_times": {"relaxation_and_ground_state": ["The learned potential PET-MAD, first guess at the structure, which DFT may not use (3 atoms): 16 s on 4 vCPUs (Intel Xeon).", "Our DFT code, r²SCAN single point, 4 runs (3 atoms): from 5 s (243 k-points, spin-polarised) to 9 s (975 k-points, spin-polarised, light settings) on 4 vCPUs (Intel Xeon), summing to 27 s.", "Our DFT code, r²SCAN relaxation, 2 runs (3 atoms, 1,125 k-points): 10 s (5 steps) and 11 s (6 steps) on 4 vCPUs (Intel Xeon).", "Our DFT code, r²SCAN relaxation (3 atoms, 6,144 k-points, 7 steps): 23 s on 16 vCPUs (Intel Xeon).", "Our DFT code, r²SCAN single point with band energies (3 atoms, 1,125 k-points, bands at 580 k-points): 34 s on 4 vCPUs (Intel Xeon).", "Our DFT code, r²SCAN single point with density of states (3 atoms, 4,032 k-points): 21 s on 4 vCPUs (Intel Xeon).", "Our DFT code, r²SCAN+SOC single point with density of states (3 atoms, 4,032 k-points): 34 s on 16 vCPUs (Intel Xeon).", "Together these used 23 vCPU-minutes."]}}